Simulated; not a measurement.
{"formula": "AuSn5As4", "space_group": "I4/mmm", "property": "Mössbauer parameters", "of": {"nucleus": "197Au"}, "method": {"name": "r²SCAN", "program": "dft", "known_error": "Those of linear gold(I) were 11 to 38% too small, and those of square-planar gold(III) up to 1.9 mm/s off, most of all where the measured one is near zero."}, "notes": ["Spin–orbit coupling is left out, which can move the gradients at and beside Au and Sn. In our tests it moved some heavy elements' by next to nothing, and Bi's in Bi₂Se₃ by over half.", "The line was fitted to shifts from −1.47 to +2.45 mm/s, so one outside that range may be further off."], "structure": {"cell": {"a": 4.053, "c": 28.767}, "sites": [["Au", "2a", 0, 0, 0], ["Sn", "2b", 0, 0, 0.5], ["Sn", "4e", 0, 0, 0.0996], ["Sn", "4e", 0, 0, 0.3002], ["As", "4e", 0, 0, 0.1991], ["As", "4e", 0, 0, 0.3988]], "relaxed_in": "r²SCAN", "starting_structure": "a calculated one from the Alexandria database"}, "values": {"sites": {"Au": {"isomer_shift_mm_per_s": null, "quadrupole_splitting_mm_per_s": -0.16}}}, "ground_state": {"method": "r²SCAN", "program": "dft", "energy_above_hull_meV_per_atom": 37, "magnetic_order": "none"}, "notes_on_the_results": {"notes": ["The parameters are for atoms at rest. Velocities are for the γ ray of 77.3 keV. The splitting has the sign of eQVzz, for the ground level's tabulated quadrupole moment Q of +547 mb (Stone, IAEA, INDC(NDS)-0833, 2021).", "At Au the isomer shift comes out as +4.68 mm/s.", "At Au, a coarser mesh of k-points changes the quadrupole splitting by 0.05 mm/s.", "So its gradient, in 10²¹ V/m², isn't given as a value: Vzz = −1.52 along c (towards a neighbouring Sn) and η = 0.", "By Löwdin's projections in the DFT code, Au's d orbitals hold 9.63 electrons, and dxy + dx²−y² − (dxz + dyz)/2 − dz² is −0.02, with z along the axis of Vzz. These counts move charge from anions to cations, so they compare only between sites with like neighbours, and to about 0.03 electron. A positive imbalance makes Vzz more positive, but uneven p orbitals, which aren't counted, often outweigh it.", "The isomer shift is against a source in Pt, from the density at the nucleus by a straight line that is fitted to the measured shifts of 12 sites. It misses those by nearly a fifth of their range, so the shift isn't given as a value."]}, "run_times": {"this_property": ["r²SCAN single point with electric field gradients (10 atoms, 1,600 k-points): 2.2 min on 4 vCPUs (Intel Xeon).", "r²SCAN single point with electric field gradients on a coarser k-mesh as a check (10 atoms, 1,024 k-points): 1.7 min on 4 vCPUs (Intel Xeon).", "r²SCAN single point (10 atoms, 400 k-points): 27 s on 4 vCPUs (AMD EPYC).", "Together these used 17 vCPU-minutes."]}}